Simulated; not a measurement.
{"formula": "YPSe2S2", "space_group": "P-1", "property": "band gap under pressure", "method": {"name": "r²SCAN+rVV10, from cells of slightly less and more volume with the shape and atoms relaxed, at 0 K", "program": "dft", "known_error": "In our tests of r²SCAN on nine mostly stiff crystals without moments, the gap's dE/d ln V was on average 1.0 eV from the measured one and its dE/dP 7 meV per GPa, though a soft crystal's error per GPa can be many times that."}, "notes": ["Its molecules, chains or layers are only weakly bound to one another, so the modulus, and any slope per GPa, is rough.", "The remaining notes are on the crystal's structure and ground state.", "The gap in r²SCAN+rVV10 is typically 20 to 30% too narrow, by our tests."], "values": {"gap_slope_with_pressure_meV_per_GPa": -64.9, "gap_slope_with_log_volume_eV": 1.36, "least_direct_gap_slope_with_log_volume_eV": 1.1, "hydrostatic_bulk_modulus_GPa": 21.0}, "structure": {"cell": {"a": 6.524, "b": 6.733, "c": 6.853, "alpha": 86.01, "beta": 87.14, "gamma": 84.84}, "sites": [["Y", "2i", 0.2068, 0.2064, 0.0664], ["P", "2i", 0.3038, 0.7627, 0.795], ["Se", "2i", 0.1081, 0.5202, 0.7451], ["Se", "2i", 0.3777, 0.764, 0.1093], ["S", "2i", 0.1016, 0.0125, 0.7414], ["S", "2i", 0.4393, 0.2474, 0.3778]], "relaxed_in": "r²SCAN+rVV10", "starting_structure": "a calculated one from the Open Quantum Materials Database"}, "ground_state": {"method": "r²SCAN+rVV10", "program": "dft", "energy_above_hull_meV_per_atom": 4, "band_gap_eV": 1.99, "magnetic_order": "none"}, "notes_on_the_results": {"notes": ["With 2% less and more volume (steps of 0.02 in ln V), and the shape and atoms relaxed, the pressure changes by +0.46 and −0.38 GPa, which is a bulk modulus of 21.0 GPa. Each 1% of volume changes a by 0.07%, b by 0.17% and c by 0.73%, and the angles too.", "The r²SCAN+rVV10 gap changes by −28 meV when squeezed and by +26 meV when stretched, so dE/d ln V is 1.36 eV and dE/dP is −64.9 meV per GPa.", "The least direct gap changes by −22 meV when squeezed and by +23 meV when stretched, so its dE/d ln V is 1.10 eV and its dE/dP is −52.6 meV per GPa."]}, "run_times": {"this_property": ["r²SCAN+rVV10 relaxation in a fixed cell, 11 runs (12 atoms, 144 k-points): from 15 s (1 step) to 41 s (5 steps) on 16 vCPUs (AMD EPYC), summing to 5.6 min.", "r²SCAN+rVV10 single point with band energies, 3 runs (12 atoms, 36 k-points): from 12 s (bands at 88 k-points) to 13 s (bands at 86 k-points) on 16 vCPUs (AMD EPYC), summing to 38 s.", "Together these used 1.7 vCPU-hours."]}}